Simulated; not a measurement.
{"formula": "SrLa2Fe2O7", "space_group": "I4/mmm", "property": "orbital make-up of the electronic states", "method": {"name": "r²SCAN+U (U = 2.5 eV on Fe), with Löwdin's projections of the states", "program": "our DFT code", "known_error": "In our tests on eleven compounds of Cr to Ni, VASP's U, which acts on other orbitals than our DFT code's, gave the d states 1 to 9 points more of the valence edge, in one made the lowest empty state another band's, and moved the d states' centre up by up to 0.4 eV and the anion's p down by up to 0.6 in the five where those were compared, while another choice of orbitals often changes a share by 10 to 60% of itself."}, "notes": ["Our DFT code projects the states on free atoms' orbitals, made orthogonal by Löwdin's method, and our own script averages over energy, so counts and shares are approximate.", "A shell's centre is the mean energy of the middle 80% of its filled states, over all its element's atoms, and its marks are the means around their 10% and 90% points. Its count includes its share of the bonds, so a formally empty shell has one too.", "What a shell has below the lowest energy that is counted, as in the 2s bands of N, O and F, is left out, so its count can be short.", "Energies are from the valence-band top, and states are counted down to −12 eV. A shell may have gaps between its marks, so its centre is a mean and needn't be a level. Weight in a distant band can pull a mark far out, and the centre too.", "The U lowers the filled states of the shell that it acts on and raises the empty ones, so these figures depend on its size.", "The shares of the highest filled and the lowest empty state are means over any states that are degenerate with them. Those within 0.3 eV can differ, since a flatter band nearby can outweigh that state.", "The rest of the states lies in shells that aren't named, such as most elements' outer s, or in no orbital, as between the atoms. Most metals' empty p shells aren't projected on, so their neighbours' counts and shares take in part of that weight.", "The empty d shell of Sr is projected on for the shares, and not for the counts.", "The d shells of Sr and La are wide enough to take in part of the neighbours' states, so their weight in the filled states can be too high.", "The f shell of La is empty in the free atom, so its count is mixed in from other states, and its weight in the filled states depends much on the projection.", "r²SCAN puts the empty f levels of La too low, so their share of the lowest empty states can be too high.", "The remaining notes are on the crystal's structure and ground state.", "In our tests on oxides, the gap in r²SCAN with a U missed measured ones by 0.5 eV on average, and was about as often too wide as too narrow.", "r²SCAN+U can choose the wrong magnetic order, or give one to a crystal that really has none."], "structure": {"cell": {"a": 3.899, "c": 20.693}, "sites": [["Sr", "2a", 0, 0, 0], ["La", "4e", 0, 0, 0.1814], ["Fe", "4e", 0, 0, 0.4065], ["O", "2b", 0, 0, 0.5], ["O", "4e", 0, 0, 0.2948], ["O", "8g", 0, 0.5, 0.1029]], "relaxed_in": "r²SCAN+U (U = 2.5 eV on Fe)", "starting_structure": "a guess, made by putting other elements into a known structure and scaling its cell"}, "values": {"filled_shells": {"La 5d": {"electrons_per_atom": 1.2, "centre_eV": -2.73, "lower_mark_eV": -4.7, "upper_mark_eV": -1.5}, "La 4f": {"electrons_per_atom": 0.2, "centre_eV": -1.94, "lower_mark_eV": -3.9, "upper_mark_eV": -1.0}, "Fe 3d": {"electrons_per_atom": 5.7, "centre_eV": -5.4, "lower_mark_eV": -6.7, "upper_mark_eV": -1.4}, "O 2p": {"electrons_per_atom": 5.0, "centre_eV": -2.43, "lower_mark_eV": -5.1, "upper_mark_eV": -1.0}}, "shares_within_0.3_eV_of_the_valence_band_top_percent": {"O 2p": 72, "Fe 3d": 23, "La 4f": 1, "La 5d": 1, "the rest": 4}, "shares_within_0.3_eV_of_the_conduction_band_bottom_percent": {"Fe 3d": 85, "O 2p": 9, "La 5d": 2, "La 4f": 2, "Sr 4d": 1, "the rest": 1}, "shares_of_the_highest_filled_state_percent": {"O 2p": 74, "Fe 3d": 23, "the rest": 3}, "shares_of_the_lowest_empty_state_percent": {"Fe 3d": 75, "La 5d": 10, "O 2p": 8, "La 4f": 4, "Sr 4d": 2, "the rest": 2}}, "ground_state": {"method": "r²SCAN+U", "program": "our DFT code", "energy_above_hull_meV_per_atom": 5, "magnetic_order": "antiferromagnetic"}, "run_times": {"this_property": ["Our DFT code, r²SCAN+U single point with density of states, 2 runs (24 atoms, 5×5×5 k-mesh, 1,210-point k-mesh for the density of states, spin-polarised): 2.1 to 2.5 min each on 16 vCPUs (AMD EPYC).", "Of these, the runs added for the analysis of the shells (methods run: r²SCAN+U) used 34 vCPU-minutes.", "Of these, the runs added for the analysis of the band edges (methods run: r²SCAN+U) used 41 vCPU-minutes.", "A calculation may also rest on runs that weren't added for it."]}}